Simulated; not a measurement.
{"formula": "NiRh2Se2", "space_group": "Ibam", "property": "optical response and colour of a metal", "method": {"name": "r²SCAN", "program": "dft", "known_error": "In our tests on 21 metals, its reflectance near 633 nm missed the measured one by 4 percentage points in the median, but by 19 to 28 in copper, TiN and AuAl₂, and in an earlier test by 38 in VN."}, "notes": ["The spectrum is that of independent particles, without local fields or spin–orbit coupling. The free electrons' damping isn't calculated, but taken as 0.1 eV. The transitions between bands are smeared by 0.1 eV, and their lifetimes, which would smooth peaks and dips, are left out.", "A reflectance is a flat surface's at normal incidence, and the colour is that of its mirror reflection in daylight. They and ε are means over polarisations. The film is free-standing and has that mean ε, and the sunlight is AM1.5G. The sphere is far smaller than the wavelength, and a value for a range is a mean over photon energy.", "The lowest plasmon is taken as the first energy at which ε₁ rises through zero with an ε₂ under 2, or under 5 if that zero is sharp. The strongest peak of energy loss can lie far higher. Over 8 eV ε₁ often grazes zero, so the plasmon can be many eV wide, and another zero could have counted. Its energy hasn't been tested against measurement."], "values": {"unscreened_plasma_energy_of_free_electrons_eV": 2.54, "least_unscreened_plasma_energy_over_polarisations_eV": 2.02, "polarisation_of_plasmon_and_onset": "along c", "lowest_plasmon_eV": 21.18, "interband_onset_eV": null, "reflectance_percent": {"450 nm": 59, "550 nm": 59, "633 nm": 60, "650 nm": 60}, "permittivity_at_633_nm": {"ε1": -3.4, "ε2": 28}, "interband_ε2": {"0.5 eV": 54, "0.75 eV": 57, "1 eV": 36, "1.25 eV": 36, "1.5 eV": 37, "2 eV": 27, "3 eV": 14, "5 eV": 5.3}, "plasmonic_quality_−ε1/ε2_at_633_nm": 0.12, "colour_CIELAB": {"L*": 82, "a*": 1, "b*": 0, "C*": 1}, "sunlight_absorbed_by_an_opaque_piece_percent": 39, "daylight_through_a_10_nm_film_percent": 18, "width_of_hyperbolic_range_eV": 0.0, "absorption_of_a_small_sphere_in_water_um2_per_um3": {"400 to 700 nm": 13, "700 to 1350 nm": 3.7}, "mean_interband_ε2_from_800_to_2500_nm": 43}, "structure": {"cell": {"a": 6.013, "b": 10.298, "c": 4.861}, "sites": [["Ni", "4a", 0, 0, 0.25], ["Rh", "8j", 0.1249, 0.385, 0], ["Se", "8j", 0.2305, 0.1454, 0]], "relaxed_in": "r²SCAN", "starting_structure": "a calculated one from the Alexandria database"}, "ground_state": {"method": "r²SCAN", "program": "dft", "energy_above_hull_meV_per_atom": 72, "magnetic_order": "none"}, "notes_on_the_results": {"notes": ["The free electrons' plasma energy is 2.54 eV (2.0 along a, 2.6 along b and 2.9 along c). The plasmon is given for light polarised along c, where the crystal conducts best. That polarisation's ε₁ first rises through zero at 0.60 eV, but with an ε₂ of 48 that is too damped to count as a plasmon. The lowest zero that is sharp, or has little loss, is the plasmon at 21.18 eV.", "Up to 8 eV, the mean ε₂ of the transitions between bands has a local peak of 6.7 at 6.3 eV. For light polarised along c, the ε₂ of the transitions between bands is already over 1 at 0.3 eV, the lowest energy that is looked at, so no onset is given. A clear window, in which it stays under 1 just above the plasmon, is looked for only where the plasmon lies under 5 eV.", "At 633 nm, by axis, ε is 0.30 + 23i along a, −0.74 + 23i along b and −9.7 + 39i along c. Depending on the polarisation, it reflects 56% along a, 57% along b and 68% along c, a contrast of 12 points.", "Between 0.5 and 5 eV, a small sphere of it in water absorbs with its most prominent peak at 4.64 eV, where its cross-section for each volume is 72 μm² per μm³ and ε is −1.0 + 5.3i for the polarisation that absorbs most. The sphere's plasmon needs ε₁ near −3.5 and a small ε₂.", "From 0.79 eV to 2.68 eV, ε₁ is negative for one polarisation and positive for another, and that is the widest of several such stretches. But to count as hyperbolic it has to be larger in size than ε₂ in both, and no such range is 0.05 eV wide. Within that stretch it comes nearest at 1.58 eV, where ε is 7.7 + 28i along a, −8.5 + 31i along b and 12 + 48i along c."]}, "run_times": {"this_property": ["r²SCAN single point with independent-particle optics (10 atoms, 432 k-points, 162 bands, k·p interpolation between the k-points): 3.9 min on 4 vCPUs (AMD EPYC)."]}}